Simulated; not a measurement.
{"formula": "Pd3P2S8", "space_group": "P-3m1", "property": "vacancy", "of": {"defect": "S vacancy", "site": ["S", "2d", "1/3", "2/3", 0.5972], "charge": 0}, "method": {"name": "r²SCAN+rVV10 supercell, relaxed in a fixed cell", "program": "dft", "known_error": "In 25 pure metals the vacancy's energy was 0.3 eV from the measured one on average and up to 1.1 eV off, and five vacancies other than O's in compounds with a gap were 0.2 to 1.1 eV too low; no alloy or metallic compound was checked, and of magnetic compounds only two oxides, whose O vacancies were 0.3 and 0.9 eV too high."}, "notes": ["It is in a supercell of 78 atoms that repeats every 11.9 Å.", "In the compound the chemical potential of S is at most its element's, and wherever it is lower, the vacancy costs less by as much.", "Only the neutral defect was calculated, though in a crystal with a gap a charged one may cost less.", "An element's sites are numbered in the order in which the structure lists them.", "The remaining notes are on the crystal's structure and ground state.", "The gap in r²SCAN+rVV10 is typically 20 to 30% too narrow, by our tests."], "structure": {"cell": {"a": 6.882, "c": 7.242}, "sites": [["Pd", "3e", 0.5, 0, 0], ["P", "2d", "1/3", "2/3", 0.3333], ["S", "2d", "1/3", "2/3", 0.5972], ["S", "6i", 0.1794, 0.8206, 0.1872]], "relaxed_in": "r²SCAN+rVV10", "starting_structure": "a measured one from the Crystallography Open Database"}, "values": {"formation_energy_with_its_atom_put_in_its_element_eV": 1.06, "the_same_with_no_atom_moved_eV": 1.19, "element_as": "orthorhombic S₈ (space group Fddd)", "change_of_net_moment_muB": 0.0}, "ground_state": {"method": "r²SCAN+rVV10", "program": "dft", "energy_above_hull_meV_per_atom": 0, "magnetic_order": "none"}, "notes_on_the_results": {"notes": ["Of the sites that DFT relaxed, the cheapest is S1.", "Relaxing moves the nearest atom, P, by 0.16 Å inwards.", "The crystal's gap in r²SCAN+rVV10 is 1.69 eV, and the vacancy leaves no level deep in it, and no free electrons or holes. Its filled levels lie in the valence band or near it, so any electrons that it frees lie that low, which doesn't rule out a deep donor.", "A learned potential (PET-OMat) gave DFT its first guesses, and found no other low minimum by pushing the atoms around this vacancy. Also relaxed: S2, 0.98 eV higher (its largest move is S's 1.46 Å and its shortest new contact is P–Pd at 2.46 Å)."]}, "run_times": {"this_property": ["The learned potential PET-OMat, relaxations of a supercell with a vacancy (77 atoms, 2 defect positions): 71 s on 16 vCPUs (AMD EPYC).", "r²SCAN+rVV10 relaxation in a fixed cell, 4 runs (3 k-points): from 24 s (78 atoms, 5 steps) to 48 s (77 atoms, 11 steps) on 16 vCPUs (AMD EPYC), summing to 2.2 min.", "r²SCAN+rVV10 single point, 9 runs (77 atoms): from 16 s (3 k-points) to 33 s (3 k-points, spin-polarised) on 16 vCPUs (AMD EPYC), summing to 3.6 min.", "r²SCAN+rVV10 single point, 2 runs (13 atoms): 7 s (18 k-points) and 11 s (72 k-points) on 4 vCPUs (AMD EPYC).", "Together these used 1.9 vCPU-hours.", "Its runs, timed or not, include those on the perfect crystal, but not any shared ones behind its element's energy."]}}